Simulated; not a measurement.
{"formula": "ZnGeSb2", "space_group": "I-42d", "property": "a calculation that gave no result", "of": {"calculation": "band gap's change with temperature"}, "method": {"name": "the non-adiabatic theory of Allen, Heine and Cardona, with r²SCAN's electrons and harmonic phonons from displaced atoms in a supercell", "program": "dft"}, "notes": ["The remaining notes are on the crystal's structure and ground state.", "With spin–orbit coupling a gap in r²SCAN+rVV10 is usually too narrow, so it needn't be nearer the real one than the gap without."], "caution": "The crystal's structure or ground state is in some doubt; see the notes after the results.", "structure": {"cell": {"a": 6.089, "c": 12.104}, "sites": [["Zn", "4a", 0, 0, 0], ["Ge", "4b", 0, 0, 0.5], ["Sb", "8d", 0.2455, 0.25, 0.125]], "relaxed_in": "r²SCAN+rVV10", "starting_structure": "a calculated one, made by putting other elements into a structure from the Materials Project or the Crystallography Open Database and relaxing it with the learned potential PET-OMat"}, "ground_state": {"method": "r²SCAN+rVV10", "program": "dft", "energy_above_hull_meV_per_atom": 15, "magnetic_order": "none"}, "notes_on_the_results": {"notes": ["The long polar waves need the crystal's Born charges, which couldn't be had. In r²SCAN the least direct gap is under our limit of 0.3 eV, below which the response to a field may not be converged.", "The remaining notes are on the crystal's structure and ground state.", "In r²SCAN+rVV10, a gap as narrow as this crystal's is often half the real one, or less."]}, "run_times": {"this_calculation": ["r²SCAN single point (8 atoms, 200 k-points): 18 s on 4 vCPUs (Intel Xeon).", "r²SCAN DFPT permittivity and Born charges with their ground state (8 atoms, 200 k-points, further k-points of its own for the field's response): 97 s on 16 vCPUs (AMD EPYC).", "The learned potential PET-OMAD, relaxation, and quasi-harmonic phonons in supercells (8-atom unit cell): 2.3 min on 4 vCPUs (AMD EPYC).", "r²SCAN+rVV10 single point, 7 runs (8 atoms, 200 k-points): 12 to 18 s each on 4 vCPUs, summing to 1.8 min.", "r²SCAN+rVV10 single point with band energies, 7 runs (8 atoms, 5×5×5 k-mesh, bands at 70 k-points): 20 to 39 s each on 4 vCPUs, summing to 3.6 min.", "The learned potential PET-MAD, relaxation, and quasi-harmonic phonons in supercells (8-atom unit cell): 3.3 min on 4 vCPUs (AMD EPYC).", "Together these used 71 vCPU-minutes."]}}